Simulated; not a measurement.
{"formula": "K3PmTb2Se6", "space_group": "C2/m", "property": "refractive index and optical absorption", "method": {"name": "r²SCAN+rVV10 by independent particles, moved to HSE06's gap, without excitons, local fields, phonons or spin–orbit coupling", "program": "our DFT code", "known_error": "We have no test with 4f electrons held in the core, and in our tests on 54 other crystals with direct gaps over 1.2 eV, it missed the refractive index measured below the gap by 3% on average."}, "notes": ["The 4f electrons of Pm and Tb are held in the core, so every transition from or to them is missing, and the real crystal can absorb light below these onsets.", "The onsets share the error of HSE06's gap. In our tests on six semiconductors with 4f electrons in the core, HSE06's gap was narrower than the measured one, mostly an edge of absorption, by 0.35 eV on average and by up to 0.6.", "Coordinates of k are in the reciprocal axes of the conventional cell.", "The remaining notes are on the crystal's structure and ground state.", "Pm and Tb are calculated as trivalent, with their 4f electrons held in the core, so those moments and levels are left out. Their PAW files are pslibrary's, regenerated with an added f projector that was set by agreement with VASP.", "The gap in r²SCAN+rVV10 is usually too narrow, but the 4f levels that are left out, above all Pr's and Tb's, can really lie inside a wide gap, and make the real one narrower still."], "values": {"refractive_index_at_long_wavelengths": 2.29, "electronic_permittivity": 5.23, "refractive_index_at_589_nm": 2.44, "refractive_index_at_589_nm_by_polarisation": {"perpendicular to the ab plane": 2.31, "along b": 2.5, "along a": 2.5}, "birefringence_at_long_wavelengths": 0.132, "birefringence_at_589_nm": 0.183, "abbe_number": 11, "onset_of_direct_absorption_at_1_per_μm_eV": 3.39, "onset_above_band_gap_eV": 0.73, "onset_of_direct_absorption_at_10_per_μm_eV": 3.51, "direct_absorption_at_589_nm_per_μm": 0, "efficiency_of_an_ideal_solar_cell_0.5_μm_thick_by_direct_absorption_percent": 1.4}, "structure": {"cell": {"a": 7.306, "b": 12.656, "c": 7.942, "beta": 107.87}, "sites": [["K", "2a", 0, 0, 0], ["K", "4g", 0, 0.3345, 0], ["Pm", "2d", 0, 0.5, 0.5], ["Tb", "4h", 0, 0.1668, 0.5], ["Se", "4i", 0.2311, 0, 0.7097], ["Se", "8j", 0.2395, 0.3306, 0.7101]], "relaxed_in": "r²SCAN+rVV10", "starting_structure": "a calculated one from the Alexandria database"}, "ground_state": {"method": "r²SCAN+rVV10", "program": "our DFT code", "energy_above_hull_meV_per_atom": 1, "magnetic_order_without_4f_moments": "none"}, "notes_on_the_results": {"notes": ["Every transition is moved up by 0.51 eV, which makes the least direct gap 3.16 eV, as in HSE06. The band gap in HSE06 is 2.67 eV, and without phonons nothing is absorbed between the two.", "The transition across r²SCAN+rVV10's least direct gap, at a point near k = (0, 0.85, 0), is forbidden or nearly so: its Kane energy 2|p|²/m is under 0.01 eV. The first transition at that point whose mean Kane energy is 1 eV or more lies 0.42 eV higher.", "Some polarisation reaches 1 per μm at 3.38 eV, and at 3.48 eV all of them do, a spread of 0.10 eV. The first polarisation lies along a and the last perpendicular to the ab plane, 88° apart.", "Up to 10 eV, the mean ε₂, smoothed by 0.1 eV, has peaks of 9.2 at 4.0 eV, 8.0 at 6.7 eV and 8.3 at 7.5 eV.", "Sunlight (AM1.5G) offers 4.3 mA/cm² above the band gap of 2.67 eV, of which a film 500 nm thick on a mirror, with no reflection at its front, absorbs 0.6 by direct transitions. With only the radiative loss of a perfect absorber with that gap, a film's efficiency would be 1.4%. With so indirect a gap a real film also absorbs with a phonon's help, as silicon does, and could be far more efficient."]}, "run_times": {"this_property": ["Our DFT code, HSE06 single point with band energies (12 atoms, 30 k-points, bands at 6 k-points): 4.2 min on 16 vCPUs (Intel Xeon).", "Our DFT code, r²SCAN+rVV10 single point with independent-particle optics (12 atoms, 60 k-points, 30-point k-mesh for the optics, 155 bands, k·p interpolation between the k-points): 2.2 min on 4 vCPUs (Intel Xeon).", "Our DFT code, r²SCAN+rVV10 single point with independent-particle optics (12 atoms, 60 k-points, 1 k-point for the optics, 42 empty bands): 50 s on 4 vCPUs (Intel Xeon).", "Together these used 79 vCPU-minutes."]}}